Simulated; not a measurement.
{"material": "amorphous P₂O₅ on 4H-SiC", "family": "amorphous insulators on GaN and silicon carbide", "design": {"channel": "4H-SiC", "host": "P", "guest": null, "share": 0.3, "nitrogen": 0}, "what": "one cell of amorphous P₂O₅", "formula": "O80P32", "method": "Quenched from the melt with the learned potential PET-MAD, which also gave the vibrations, and relaxed with its cell in r²SCAN (our DFT code). The gap with vibrations is from one snapshot, so its difference from the gap at rest is noisy. A gap is at Γ. It passes over one filled level for every 20 anions, and up to as many empty ones that are spread over fewer than ten atoms. The optical permittivity is from r²SCAN in VASP.", "check_against_measurements": {"summary": "Barriers for holes were compared with 18 photoemission values from three groups, mostly of simple oxides on GaN. A change of insulator within one group's values was 0.63 eV off, against 1.03 eV for predicting no change, but among the metal oxides alone it was hardly better than predicting no change. Barriers for electrons failed the same check (1.6 eV off, no better than no change), and oxynitrides, the interface's own dipole and the other properties are unchecked.", "properties": {"barrier for holes": {"bar": "missed, with an error in a change of 0.63 eV, where 0.5 was allowed and predicting no change gives 1.03", "least_change_taken_as_resolved": "0.65 eV"}}, "failed": {"barrier for electrons": "an error in a change of 1.63 eV, against a bar of 0.50 and 1.60 for predicting no change"}}, "known_limit": "Against 12 measured cases on GaN and SiC, ten of this method's conduction edges were within about 0.8 eV, as often high as low. MgO's was about 3 eV too low, and that of an oxide of Al and Ti 1.5 eV too high. So a change in the barrier for electrons between insulators was no better than predicting none.", "caveats": ["By our own rule, a cell is partly crystallised if its cations' strongest Bragg peak is over half a perfect crystal's. Glassy ones have 0.15 to 0.4 of it, and some lie between.", "The hybrid's gaps of these glasses can miss those of real films by about 2 eV either way. Silica's is 9.9 eV against a measured 8.9 (Afanas'ev and Stesmans, 2000), and MgO's barriers on GaN are 2.3 eV for holes and 0.1 for electrons, against a measured 1.2 and 2.8 (Supardan and colleagues, 2019)."], "quench_ps": 14.4, "partly_crystallised": false, "density_g_cm3": 2.003, "optical_permittivity_zz": 2.032, "gap_ev": {"r2scan": 4.954, "hse06": 6.092, "dielectric_dependent_pbe0": 9.503, "dielectric_dependent_pbe0_with_vibrations": 8.946}, "cations": {"P": {"anions_around": 4.031, "median_bond_angstrom": 1.586}}, "largest_force_left_ev_angstrom": 0.054, "structure_from_learned_potential": {"lattice_angstrom": [[13.213, 0.0, 0.0], [0.0, 13.213, 0.0], [0.0, 0.0, 13.213]], "sites_fractional": [["O", 0.1959, 0.1648, 0.6397], ["O", 0.8789, 0.2291, 0.2383], ["O", 0.6248, 0.2771, 0.1947], ["P", 0.8251, 0.9058, 0.5777], ["O", 0.1911, 0.7633, 0.0596], ["O", 0.3643, 0.2156, 0.7152], ["P", 0.3777, 0.2367, 0.8291], ["O", 0.3503, 0.5163, 0.7933], ["O", 0.6765, 0.8675, 0.8213], ["O", 0.7223, 0.1167, 0.2472], ["O", 0.881, 0.0429, 0.3201], ["O", 0.6801, 0.7345, 0.6774], ["O", 0.7367, 0.1748, 0.0614], ["O", 0.8652, 0.8797, 0.9341], ["O", 0.2538, 0.0395, 0.8418], ["P", 0.29, 0.3437, 0.4418], ["P", 0.0045, 0.9202, 0.1219], ["O", 0.216, 0.4225, 0.9961], ["O", 0.9551, 0.7185, 0.9113], ["P", 0.2875, 0.7102, 0.0537], ["O", 0.3846, 0.8015, 0.4562], ["P", 0.8926, 0.7786, 0.9964], ["P", 0.8576, 0.9928, 0.9752], ["P", 0.8276, 0.1508, 0.2939], ["O", 0.124, 0.3862, 0.1556], ["O", 0.9762, 0.0759, 0.4927], ["O", 0.8061, 0.9853, 0.4908], ["O", 0.5643, 0.0232, 0.9458], ["P", 0.6599, 0.847, 0.7154], ["O", 0.8081, 0.724, 0.0388], ["O", 0.0118, 0.9101, 0.23], ["O", 0.9819, 0.8143, 0.0651], ["P", 0.3222, 0.5594, 0.4524], ["O", 0.7251, 0.9164, 0.6399], ["O", 0.0025, 0.2072, 0.6587], ["O", 0.9066, 0.531, 0.8626], ["O", 0.0901, 0.9665, 0.0564], ["O", 0.1143, 0.1716, 0.8113], ["P", 0.0895, 0.1543, 0.6964], ["O", 0.2967, 0.4623, 0.1647], ["O", 0.4178, 0.7947, 0.7895], ["P", 0.6593, 0.0912, 0.0039], ["O", 0.9939, 0.66, 0.742], ["O", 0.4308, 0.6149, 0.4593], ["O", 0.8164, 0.6873, 0.7914], ["P", 0.1727, 0.5348, 0.9722], ["P", 0.8814, 0.0664, 0.4391], ["P", 0.3223, 0.8839, 0.5178], ["P", 0.9188, 0.635, 0.8337], ["O", 0.5329, 0.4512, 0.7361], ["O", 0.3547, 0.3125, 0.3585], ["O", 0.4198, 0.3432, 0.8503], ["P", 0.7334, 0.636, 0.7212], ["O", 0.7655, 0.5633, 0.6466], ["P", 0.2333, 0.3747, 0.1057], ["P", 0.2004, 0.1255, 0.8842], ["O", 0.2679, 0.5985, 0.998], ["O", 0.3455, 0.4528, 0.491], ["O", 0.391, 0.7397, 0.0322], ["O", 0.1239, 0.5455, 0.8753], ["O", 0.1788, 0.728, 0.7663], ["O", 0.227, 0.8216, 0.5576], ["O", 0.2706, 0.0286, 0.0932], ["O", 0.2396, 0.6202, 0.491], ["P", 0.0698, 0.4943, 0.1688], ["P", 0.6173, 0.4825, 0.8232], ["O", 0.0797, 0.0287, 0.6945], ["O", 0.5702, 0.7475, 0.4625], ["O", 0.9064, 0.9645, 0.6511], ["O", 0.6964, 0.4114, 0.8463], ["O", 0.4549, 0.163, 0.8752], ["O", 0.448, 0.719, 0.6135], ["O", 0.3197, 0.5441, 0.3304], ["P", 0.0826, 0.7334, 0.7159], ["O", 0.8112, 0.1638, 0.4168], ["O", 0.5649, 0.0682, 0.7483], ["O", 0.3804, 0.8951, 0.6228], ["O", 0.8974, 0.0669, 0.905], ["O", 0.3007, 0.9771, 0.4658], ["O", 0.0323, 0.8489, 0.7304], ["O", 0.1093, 0.1196, 0.172], ["O", 0.1807, 0.3608, 0.4461], ["O", 0.648, 0.5962, 0.7987], ["P", 0.4688, 0.7218, 0.4933], ["O", 0.5212, 0.4959, 0.9], ["O", 0.5532, 0.8672, 0.6674], ["P", 0.118, 0.7992, 0.514], ["O", 0.2814, 0.2773, 0.1048], ["P", 0.4453, 0.8157, 0.6865], ["O", 0.5949, 0.0971, 0.1074], ["O", 0.061, 0.9041, 0.5516], ["O", 0.3225, 0.2707, 0.544], ["O", 0.1015, 0.78, 0.4087], ["O", 0.9668, 0.4951, 0.2024], ["P", 0.1656, 0.0626, 0.0958], ["P", 0.0206, 0.9381, 0.6552], ["P", 0.4407, 0.46, 0.8155], ["P", 0.266, 0.5573, 0.2288], ["O", 0.7377, 0.0013, 0.9964], ["P", 0.2683, 0.2632, 0.6458], ["O", 0.0939, 0.5503, 0.0651], ["O", 0.1467, 0.1306, 0.9852], ["O", 0.2782, 0.2257, 0.8874], ["O", 0.6456, 0.165, 0.9055], ["O", 0.8608, 0.8053, 0.5528], ["O", 0.224, 0.3478, 0.6998], ["P", 0.6675, 0.183, 0.1603], ["O", 0.1492, 0.5497, 0.2459], ["O", 0.0777, 0.722, 0.596], ["P", 0.5571, 0.097, 0.8536], ["O", 0.9028, 0.9845, 0.0856], ["O", 0.2999, 0.6535, 0.1805]]}, "structure_after_r2scan": {"lattice_angstrom": [[13.211, 0.218, 0.457], [0.218, 10.623, 0.649], [0.457, 0.649, 13.476]], "sites_fractional": [["O", 0.2233, 0.1872, 0.6215], ["O", 0.7866, 0.3888, 0.2167], ["O", 0.5344, 0.3375, 0.2272], ["P", 0.839, 0.9193, 0.5144], ["O", 0.1551, 0.7886, 0.1241], ["O", 0.3642, 0.1553, 0.7358], ["P", 0.3423, 0.1879, 0.8453], ["O", 0.3405, 0.5272, 0.8438], ["O", 0.7207, 0.9381, 0.7584], ["O", 0.6882, 0.1833, 0.2545], ["O", 0.8752, 0.1584, 0.2601], ["O", 0.6999, 0.7389, 0.6668], ["O", 0.6195, 0.2219, 0.0798], ["O", 0.8007, 0.8703, 0.9814], ["O", 0.1526, 0.0213, 0.8265], ["P", 0.428, 0.26, 0.4333], ["P", 0.9519, 0.9265, 0.1387], ["O", 0.2447, 0.396, 0.0224], ["O", 0.9305, 0.7165, 0.9251], ["P", 0.2539, 0.7583, 0.0768], ["O", 0.4134, 0.8261, 0.435], ["P", 0.862, 0.7462, 0.0245], ["P", 0.7786, 0.0026, 0.0253], ["P", 0.7832, 0.2646, 0.2704], ["O", 0.2139, 0.3091, 0.2], ["O", 0.9856, 0.1455, 0.4201], ["O", 0.8329, 0.0094, 0.4162], ["O", 0.4787, 0.9772, 0.0673], ["P", 0.6835, 0.886, 0.6742], ["O", 0.8008, 0.6432, 0.0691], ["O", 0.9733, 0.912, 0.2428], ["O", 0.9444, 0.7973, 0.0874], ["P", 0.4234, 0.5273, 0.4204], ["O", 0.7318, 0.9449, 0.5677], ["O", 0.0606, 0.3195, 0.5723], ["O", 0.8959, 0.4819, 0.8894], ["O", 0.0185, 0.0068, 0.0586], ["O", 0.0867, 0.2383, 0.7534], ["P", 0.1063, 0.2229, 0.6388], ["O", 0.3559, 0.4535, 0.1506], ["O", 0.4589, 0.7295, 0.7491], ["P", 0.5693, 0.0826, 0.0739], ["O", 0.0045, 0.636, 0.7704], ["O", 0.5147, 0.6251, 0.4106], ["O", 0.821, 0.6812, 0.7936], ["P", 0.1695, 0.52, 0.0201], ["P", 0.8893, 0.1402, 0.377], ["P", 0.3371, 0.8962, 0.5078], ["P", 0.913, 0.6119, 0.8538], ["O", 0.5117, 0.4464, 0.7428], ["O", 0.508, 0.1681, 0.4091], ["O", 0.4075, 0.2973, 0.864], ["P", 0.751, 0.6168, 0.7243], ["O", 0.7953, 0.5267, 0.6606], ["P", 0.3019, 0.3328, 0.1152], ["P", 0.1275, 0.1498, 0.8482], ["O", 0.2457, 0.626, 0.023], ["O", 0.4823, 0.4001, 0.4424], ["O", 0.3277, 0.8362, 0.0161], ["O", 0.1014, 0.5291, 0.9406], ["O", 0.1758, 0.7492, 0.7718], ["O", 0.2535, 0.7946, 0.5458], ["O", 0.1878, 0.1134, 0.0534], ["O", 0.3365, 0.5636, 0.4832], ["P", 0.137, 0.4206, 0.2326], ["P", 0.6078, 0.4368, 0.816], ["O", 0.065, 0.0804, 0.6361], ["O", 0.6091, 0.829, 0.409], ["O", 0.9105, 0.9956, 0.5821], ["O", 0.6744, 0.3269, 0.8155], ["O", 0.371, 0.0741, 0.9173], ["O", 0.5167, 0.7201, 0.5681], ["O", 0.4039, 0.5402, 0.3029], ["P", 0.0852, 0.7303, 0.7234], ["O", 0.7988, 0.2455, 0.3905], ["O", 0.5094, 0.9087, 0.8814], ["O", 0.3955, 0.8953, 0.6073], ["O", 0.7973, 0.1121, 0.9548], ["O", 0.2958, 0.0175, 0.4693], ["O", 0.0148, 0.8614, 0.7008], ["O", 0.0215, 0.2319, 0.1133], ["O", 0.3322, 0.2958, 0.3878], ["O", 0.6573, 0.5714, 0.7994], ["P", 0.5228, 0.7573, 0.4498], ["O", 0.5233, 0.4544, 0.9075], ["O", 0.5676, 0.9063, 0.6529], ["P", 0.1443, 0.7673, 0.5144], ["O", 0.3749, 0.2342, 0.0931], ["P", 0.4815, 0.8042, 0.6556], ["O", 0.536, 0.0915, 0.1931], ["O", 0.0852, 0.9062, 0.524], ["O", 0.4033, 0.2217, 0.559], ["O", 0.1341, 0.7208, 0.4201], ["O", 0.0539, 0.3877, 0.3031], ["P", 0.0783, 0.1417, 0.0554], ["P", 0.0203, 0.9619, 0.6087], ["P", 0.4299, 0.4472, 0.8369], ["P", 0.3234, 0.5505, 0.2262], ["O", 0.6657, 0.9872, 0.0745], ["P", 0.3253, 0.2543, 0.6408], ["O", 0.1128, 0.4992, 0.13], ["O", 0.0539, 0.1865, 0.9326], ["O", 0.2306, 0.2277, 0.8617], ["O", 0.55, 0.1187, 0.9545], ["O", 0.8758, 0.7901, 0.5125], ["O", 0.31, 0.38, 0.6726], ["P", 0.5879, 0.2256, 0.1971], ["O", 0.2178, 0.5121, 0.275], ["O", 0.0988, 0.6883, 0.6124], ["P", 0.4773, 0.0004, 0.949], ["O", 0.838, 0.9844, 0.1241], ["O", 0.3249, 0.6832, 0.1749]]}, "run_times": ["r²SCAN and HSE06 on the channel's crystal in our DFT code (8 atoms): 8 s on 16 vCPUs (Intel Xeon).", "melt, quench and vibrations of the glass with PET-MAD, 6 runs (112 atoms): 2,227 to 4,585 s each on 4 vCPUs (AMD EPYC).", "r²SCAN relaxation of the glass in our DFT code, 6 runs (112 atoms): 419 to 1,302 s each on 16 vCPUs (AMD EPYC, Intel Xeon).", "levels of the glass in our DFT code, once with HSE06 and twice with dielectric-dependent PBE0, 6 runs (112 atoms): 231 to 445 s each on 16 vCPUs (AMD EPYC, Intel Xeon).", "melt and quench of the insulator on the channel with PET-MAD, 10 runs (285 atoms): 599 to 1,990 s each on 16 vCPUs (AMD EPYC, Intel Xeon).", "r²SCAN relaxation of the stack in our DFT code, 10 runs (381 atoms): 326 to 867 s each on 16 vCPUs (AMD EPYC, Intel Xeon)."]}